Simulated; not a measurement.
{"formula": "CsRbAsH", "space_group": "Cm", "property": "band gap", "method": {"name": "HSE06, without phonons or spin–orbit coupling, but for the values that name the coupling", "program": "dft", "known_error": "In our tests on 150 semiconductors to which it gave 1 to 4 eV, HSE06 missed the measured gap by 0.3 eV on average, and was up to about 1 eV too narrow in ionic ones."}, "notes": ["Coordinates of k are in the reciprocal axes of the conventional cell."], "caution": "The crystal's structure or ground state is in some doubt; see the notes after the results.", "values": {"band_gap_eV": 1.68, "gap_type": "indirect", "valence_top_at": "zone-boundary point k = (1, 0, 0)", "conduction_bottom_at": "Γ", "least_direct_gap_eV": 1.91, "least_direct_gap_at": "Γ", "band_gap_with_spin_orbit_eV": 1.68}, "structure": {"cell": {"a": 11.804, "b": 5.053, "c": 4.415, "beta": 110.53}, "sites": [["Cs", "2a", 0, 0, 0], ["Rb", "2a", 0.3092, 0, 0.3129], ["As", "2a", 0.657, 0, 0.6465], ["H", "2a", 0.6693, 0, 1.0067]], "relaxed_in": "r²SCAN+rVV10", "starting_structure": "a calculated one from the Alexandria database"}, "ground_state": {"method": "r²SCAN+rVV10", "program": "dft", "energy_above_hull_meV_per_atom": 39, "band_gap_eV": 1.39, "magnetic_order": "none"}, "notes_on_the_results": {"notes": ["Spin–orbit coupling doesn't change the gap in r²SCAN on this structure, and so is taken not to change HSE06's.", "The remaining notes are on the crystal's structure and ground state.", "The crystal's relaxation moved far from the starting structure.", "The crystal's strongest bonds, judged by their lengths, formed layers before its relaxation, and now form a three-dimensional network."]}, "run_times": {"this_property": ["HSE06 single point with band energies (4 atoms, 135 k-points, bands at 5 k-points): 30 s on 16 vCPUs (Intel Xeon).", "r²SCAN single point, 2 runs (4 atoms): 10 s (75 k-points) and 16 s (336 k-points) on 4 vCPUs (Intel Xeon).", "r²SCAN single point with band energies, 2 runs (4 atoms, 75 k-points): 9 s (bands at 10 k-points) and 20 s (bands at 141 k-points) on 4 vCPUs (Intel Xeon).", "r²SCAN+SOC single point with band energies (4 atoms, 75 k-points, with a search for the band edges over many further k-points): 18 s on 16 vCPUs (Intel Xeon).", "Together these used 16 vCPU-minutes.", "Of these, the runs added for a study of the band edges with spin–orbit coupling (methods run: r²SCAN, r²SCAN+SOC) used 8.5 vCPU-minutes.", "A calculation may also rest on runs that weren't added for it."]}}